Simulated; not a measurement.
{"formula": "Cu2ZnSnTeSe3", "space_group": "Cm", "property": "surface energy and work function", "of": {"face": "(0 0 1)", "terminations": ["half a plane of Cu, with TeSe at 1.40 Å beneath it as cut", "half a plane of Cu, with 2 Se at 1.26 Å beneath it as cut"]}, "method": {"name": "r²SCAN+rVV10 on a slab", "program": "dft", "known_error": "In our r²SCAN tests, work functions were 0.2 eV too low on average and up to 0.7 (37 faces of 16 crystals), and five elements' mean surface energies within 21% of measurement; compounds' are untested."}, "notes": ["The surface stress is rough: in our test on one face of a metal, it went from 0.8 to 1.9 N/m with the mesh and the thickness.", "The cut leaves half of one plane on each side, and a face that ends in a whole plane can have very different values.", "The cut breaks 9.0 Cu–Se (2.40 to 2.41 Å) and 3.0 Cu–Te (2.54 Å) bonds per nm², for the two new faces together.", "The slab's two sides differ, so its energy and stress are their means, and any pair of numbers is in the order of the terminations.", "The slab is bare and stoichiometric. A learned potential (PET-OMat) chose its cut and starting positions, from which r²SCAN+rVV10 relaxed it, with its middle held. A reconstruction may have been missed, and no other thickness was tried.", "The values leave out spin–orbit coupling.", "The remaining notes are on the crystal's structure and ground state.", "r²SCAN+rVV10 puts Cu's and Ag's filled d levels too high, so such a compound's gap is typically 0.6 to 1.1 eV too narrow, and can close."], "caution": "Some of these results are doubtful; see the notes after them.", "values": {"mean_surface_energy_J_per_m2": 0.46, "work_function_eV": null, "mean_tensile_surface_stress_averaged_over_directions_N_per_m": 0.1, "outer_atoms_move_out_from_slab_middle_A": [{"Cu": -1.24}, {"Cu": -1.14}]}, "structure": {"cell": {"a": 8.192, "b": 8.128, "c": 7.076, "beta": 125.21}, "sites": [["Cu", "4b", 0, 0.2362, 0], ["Zn", "2a", 0.5027, 0, 0.5233], ["Sn", "2a", 0.0185, 0, 0.5169], ["Te", "2a", 0.6073, 0, 0.2358], ["Se", "2a", 0.1361, 0, 0.2477], ["Se", "4b", 0.1408, 0.258, 0.7822]], "relaxed_in": "r²SCAN+rVV10", "starting_structure": "a calculated one from the Open Quantum Materials Database", "slab": {"atoms": 24, "thickness_A": 17.3, "surface_cell": {"a": 5.77, "b": 5.77, "gamma": 90.5}}}, "ground_state": {"method": "r²SCAN+rVV10", "program": "dft", "energy_above_hull_meV_per_atom": 30, "magnetic_order": "none"}, "notes_on_the_results": {"notes": ["The crystal has next to no gap, but the slab has one of 0.28 eV, and its Fermi level is taken at the middle of that. So its levels are unreliable, and aren't given as values.", "Relaxing moves Cu atoms by up to 1.2 Å, so the values are of a face that has rearranged, and may no longer end as it was cut."]}, "run_times": {"this_property": ["The learned potential PET-OMat, first guess at the structure, which DFT may not use (8 atoms): 13 s on 4 vCPUs (Intel Xeon).", "The learned potential PET-OMat, screening and relaxations of candidate slabs, 3 runs (at most 112 atoms): from 40 s (1 face) to 2.6 min (13 faces) on 16 vCPUs, summing to 4.2 min.", "r²SCAN+rVV10 relaxation in a fixed cell, 6 runs (cell with vacuum): from 48 s (24 atoms, 36 k-points, 4 steps) to 5.5 min (48 atoms, 24 k-points, 7 steps) on 16 vCPUs (AMD EPYC), summing to 16 min.", "r²SCAN+rVV10 single point, 11 runs: from 33 s (8 atoms, 1,024 k-points) to 3.5 min (48 atoms, 50 k-points, cell with vacuum) on 16 vCPUs, summing to 19 min.", "r²SCAN+rVV10 single point with band energies, 2 runs (cell with vacuum): 3.3 min (24 atoms, 100 k-points, bands at 38 k-points) and 3.8 min (48 atoms, 40 k-points, bands at 17 k-points) on 16 vCPUs (AMD EPYC).", "Together these used 12 vCPU-hours.", "These runs were for 6 cuts of its faces together."]}}